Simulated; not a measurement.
{"formula": "C20H20N4", "space_group": "P-1", "property": "refractive index and optical absorption", "method": {"name": "r²SCAN+rVV10 by independent particles, moved to HSE06's gap, without excitons, local fields, phonons or spin–orbit coupling", "program": "dft", "known_error": "In our tests on three crystals of molecules or rare-gas atoms the refractive index was 6 to 9% too high, partly because their relaxed cells are denser than the measured ones."}, "notes": ["Local fields, which are strong in a molecule or a molecular ion, would lower the index most along its bonds, and can halve the birefringence.", "The onsets rest on HSE06's gap, which is too narrow in such crystals, and leave out excitons, which lower a real edge and so take back much of that error, or reverse it. In our two tests, that gap lay 0.3 and 0.4 eV above the measured edge of absorption.", "Coordinates of k are in the reciprocal axes of the conventional cell.", "The remaining notes are on the crystal's structure and ground state.", "In a crystal of molecules, the gap in r²SCAN+rVV10 was typically 35 to 45% narrower than by G₀W₀ in our tests."], "values": {"refractive_index_at_long_wavelengths": 1.76, "electronic_permittivity": 3.09, "refractive_index_at_589_nm": 1.8, "refractive_index_at_589_nm_by_polarisation": {"at 11° from b": 1.56, "at 39° from a": 1.81, "at 21° from c": 2.0}, "birefringence_at_long_wavelengths": 0.383, "birefringence_at_589_nm": 0.433, "abbe_number": 24, "onset_of_direct_absorption_at_1_per_μm_eV": 3.82, "onset_above_band_gap_eV": 0.04, "onset_of_direct_absorption_at_10_per_μm_eV": 5.26, "direct_absorption_at_589_nm_per_μm": 0, "efficiency_of_an_ideal_solar_cell_0.5_μm_thick_by_direct_absorption_percent": 0.2}, "structure": {"cell": {"a": 6.037, "b": 7.04, "c": 9.964, "alpha": 79.33, "beta": 75.23, "gamma": 79.34}, "sites": [["C", "2i", 0.0651, 0.2218, 0.0478], ["C", "2i", 0.1024, 0.2251, 0.7996], ["C", "2i", 0.135, 0.7136, 0.1811], ["C", "2i", 0.1733, 0.7138, 0.9339], ["C", "2i", 0.1702, 0.1825, 0.1645], ["C", "2i", 0.2013, 0.1913, 0.9151], ["C", "2i", 0.2569, 0.1963, 0.6583], ["C", "2i", 0.2707, 0.6836, 0.049], ["C", "2i", 0.2646, 0.5362, 0.5651], ["C", "2i", 0.4122, 0.6986, 0.5134], ["H", "2i", 0.1251, 0.5739, 0.6543], ["H", "2i", 0.1522, 0.1889, 0.5837], ["H", "2i", 0.2173, 0.6903, 0.2691], ["H", "2i", 0.1832, 0.5209, 0.4809], ["H", "2i", 0.2793, 0.6908, 0.831], ["H", "2i", 0.3061, 0.8345, 0.4804], ["H", "2i", 0.373, 0.0579, 0.6677], ["H", "2i", 0.3849, 0.1385, 0.9016], ["H", "2i", 0.4549, 0.6368, 0.0363], ["H", "2i", 0.4847, 0.7227, 0.5992], ["N", "2i", 0.2577, 0.149, 0.2588], ["N", "2i", 0.4023, 0.3514, 0.6065]], "relaxed_in": "r²SCAN+rVV10", "starting_structure": "a measured one from the Crystallography Open Database"}, "ground_state": {"method": "r²SCAN+rVV10", "program": "dft", "energy_above_hull_meV_per_atom": 204, "magnetic_order": "none"}, "notes_on_the_results": {"notes": ["Every transition is moved up by 1.02 eV, which makes the least direct gap 3.82 eV, as in HSE06. The band gap in HSE06 is 3.78 eV, and without phonons nothing is absorbed between the two.", "The transition across r²SCAN+rVV10's least direct gap, at the zone-boundary point k = (0.5, 0.5, 0.5), is weak: its Kane energy 2|p|²/m is 0.25 eV, as a mean over polarisations. The first transition at that point whose mean Kane energy is 1 eV or more lies 1.62 eV higher.", "Some polarisation reaches 1 per μm at 3.82 eV, and at 5.33 eV all of them do, a spread of 1.51 eV. The first polarisation lies at 4° from c and the last at 32° from b, 74° apart. In between, the strongest absorption falls back to 0.18 per μm, at 4.30 eV.", "Up to 11 eV, the mean ε₂, smoothed by 0.1 eV, has peaks of 0.46 at 4.1 eV, 5.4 at 5.4 eV and 2.1 at 9.4 eV."]}, "run_times": {"this_property": ["HSE06 single point with band energies (44 atoms, 24 k-points, bands at 4 k-points): 24 s on 16 vCPUs (Intel Xeon).", "r²SCAN+rVV10 single point with independent-particle optics (44 atoms, 48 k-points, 12-point k-mesh for the optics, 161 bands, k·p interpolation between the k-points): 46 s on 16 vCPUs (Intel Xeon).", "r²SCAN+rVV10 single point with independent-particle optics (44 atoms, 48 k-points, 1 k-point for the optics, 61 empty bands): 22 s on 16 vCPUs (Intel Xeon).", "Together these used 25 vCPU-minutes."]}}